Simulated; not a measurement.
{"formula": "C10H10Cl6N2O2U", "space_group": "P-1", "property": "refractive index and optical absorption", "method": {"name": "r²SCAN with spin–orbit coupling, by independent particles, with the shift that would give HSE06's gap without the coupling, and without excitons, local fields or phonons", "program": "dft", "known_error": "In our tests it missed 15 measured gaps of compounds of Tl, Pb or Bi by 0.4 eV on average, mostly too low, and eight refractive indices were 4% too high."}, "notes": ["Each transition is smeared by 0.1 eV, which limits how well an onset is placed.", "The onsets rest on HSE06's gap, which is too narrow in such crystals, and leave out excitons, which lower a real edge and so take back much of that error, or reverse it. In our two tests, that gap lay 0.3 and 0.4 eV above the measured edge of absorption.", "The remaining notes are on the crystal's structure and ground state.", "In a crystal of molecules, the gap in r²SCAN+rVV10 was typically 35 to 45% narrower than by G₀W₀ in our tests.", "With spin–orbit coupling a gap in r²SCAN+rVV10 is usually too narrow, so it needn't be nearer the real one than the gap without."], "structure": {"cell": {"a": 6.899, "b": 7.82, "c": 8.879, "alpha": 89.22, "beta": 73.73, "gamma": 73.05}, "sites": [["N", "2i", 0.4635, 0.7564, 0.2144], ["H", "2i", 0.1218, 0.7462, 0.5615], ["H", "2i", 0.2638, 0.9602, 0.3798], ["H", "2i", 0.3332, 0.4519, 0.9464], ["H", "2i", 0.4594, 0.6842, 0.7808], ["H", "2i", 0.4828, 0.1534, 0.8573], ["U", "1a", 0, 0, 0], ["C", "2i", 0.2385, 0.6985, 0.449], ["C", "2i", 0.3149, 0.8171, 0.3516], ["C", "2i", 0.3202, 0.5168, 0.4002], ["C", "2i", 0.4548, 0.4179, 0.8346], ["C", "2i", 0.4748, 0.4568, 0.257], ["O", "2i", 0.1745, 0.7885, 0.0201], ["Cl", "2i", 0.2245, 0.1666, 0.1167], ["Cl", "2i", 0.2475, 0.0054, 0.7124], ["Cl", "2i", 0.2383, 0.3627, 0.52]], "relaxed_in": "r²SCAN+rVV10", "starting_structure": "a measured one from the Crystallography Open Database"}, "values": {"refractive_index_at_long_wavelengths": 1.73, "electronic_permittivity": 2.98, "refractive_index_at_589_nm": 1.76, "refractive_index_at_589_nm_by_polarisation": {"at 27° from a": 1.6, "at 49° from b": 1.78, "at 42° from b": 1.88}, "birefringence_at_long_wavelengths": 0.258, "birefringence_at_589_nm": 0.28, "abbe_number": 31, "onset_of_direct_absorption_at_1_per_μm_eV": 4.38, "onset_above_band_gap_eV": 0.29, "onset_of_direct_absorption_at_10_per_μm_eV": 4.59, "direct_absorption_at_589_nm_per_μm": 0, "efficiency_of_an_ideal_solar_cell_0.5_μm_thick_by_direct_absorption_percent": 0.0}, "ground_state": {"method": "r²SCAN+rVV10", "program": "dft", "energy_above_hull_meV_per_atom": 196, "magnetic_order": "none"}, "notes_on_the_results": {"notes": ["Every transition is moved up by 1.67 eV, which without the coupling would make the least direct gap 4.37 eV, as in HSE06. The coupling narrows r²SCAN's least direct gap by 0.28 eV, to 2.42 eV, which the shift makes 4.10 eV. It narrows r²SCAN's band gap by 0.27 eV, and the same change turns the 4.36 eV in HSE06 into 4.09 eV.", "Some polarisation reaches 1 per μm at 4.36 eV, and at 5.13 eV all of them do, a spread of 0.78 eV. The first polarisation lies at 33° from c and the last at 55° from b, 81° apart.", "Up to 11 eV, the mean ε₂, smoothed by 0.1 eV, has peaks of 0.73 at 4.6 eV, 3.8 at 6.3 eV, 1.6 at 8.5 eV and 2.3 at 9.6 eV.", "Without the coupling, by the same functional and shift, absorption would reach 1 per μm at 4.62 eV, which is 0.26 eV above its band gap of 4.36 eV; the spread between polarisations would be 0.67 eV; the index at 589 nm would be 1.76; the Abbe number would be 30.8; a film's efficiency would be 0.0%.", "Local fields, which are strong in a molecule or a molecular ion, would lower the index most along its bonds, and can halve the birefringence, though they hardly changed a carbonate's. With an empty 5f shell, the real absorption can begin far under HSE06's gap. UO₃'s begins about 1 eV under it (Wei et al., Chem. Sci. 16, 6744, 2025), and uranyl salts absorb from 2.5 eV (Skrodzki et al., Sci. Rep. 8, 11629, 2018), though our HSE06 gives UO₂F₂ a gap of 5.0 eV. r²SCAN misplaces the f levels of uranium, so the transitions from or to them are unreliable.", "A uranyl group also absorbs light from about 2.5 eV (Skrodzki et al., 2018, Sci. Rep. 8, 11629), by an excitation within the group, which a band gap leaves out."]}, "run_times": {"this_property": ["r²SCAN single point, 2 runs (31 atoms): 6 s (24 k-points) and 19 s (96 k-points) on 16 vCPUs (Intel Xeon).", "r²SCAN single point with band energies, 3 runs (31 atoms, 24 k-points): from 6 s (bands at 38 k-points) to 8 s (bands at 120 k-points) on 16 vCPUs (AMD EPYC), summing to 20 s.", "HSE06 single point with band energies (31 atoms, 24 k-points, bands at 5 k-points): 1.8 min on 32 vCPUs (Intel Xeon).", "r²SCAN+SOC single point with band energies (31 atoms, 24 k-points, with a search for the band edges over many further k-points): 12 s on 16 vCPUs (AMD EPYC).", "r²SCAN+SOC single point with independent-particle optics (31 atoms, 36 k-points, 288-point k-mesh for the optics, 212 empty bands): 40 min on 16 vCPUs (AMD EPYC).", "r²SCAN single point with independent-particle optics, 2 runs (31 atoms, 170 bands): 19 s (40 k-points, k·p interpolation between the k-points) and 2.1 min (36 k-points, 288-point k-mesh for the optics) on 16 vCPUs.", "Together these used 12 vCPU-hours."]}}